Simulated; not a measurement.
{"series": "Wet etching by H₂O₂, as an oxidant, with 3 further water molecules: MH₂ with two M′H₃ groups, one of which leaves", "what_changes": "the elements M and M′", "about": "These values are gathered from the members' own records, and the series may have further members that aren't given here. A pair of members is compared in the methods that have both. The methods disagree on it if two put it in opposite orders, each by more than any stated margin, and it's otherwise too close to tell if one is within that margin. Signs are counted likewise. A percentage is null where the mean size is within the margin. Agreement between methods doesn't show that they're right.", "quantities": [{"quantity": "the free-energy barrier at 25 °C, in kJ/mol, as the largest rise from the separate reactants, their complex or an intermediate", "methods_and_checks": ["Each cluster is a free molecule, whose name gives the bond that breaks after a dash, or as atoms 1 and 2 of its SMILES, and one step's rate isn't a film's etch rate. The functionals' values are def2-TZVPD single points by PySCF 2.15.1, in SMD water unless another continuum is named, on B3LYP-D4's structures, which a learned potential proposed, and with B3LYP-D4's vibrations. Any CCSD(T) is Psi4 1.11's DLPNO, with MP2's correction to the basis limit and ωB97M-V's solvation. The separate reactants are the cluster alone, and the etchant with its waters, each at 1 mol/L but for water, which is pure. Every method's barrier is along the path whose top is the lowest found by ωB97M-V, though it may start from a minimum beside that path, and every method's highest free energy is on that same path, which needn't be the lowest by the other methods. These calculations missed their check against measurements. ωB97M-V's barriers are 13 kJ/mol (17%) off on average for molecules in water, and order 49 of 53 clearly different pairs rightly, but its differences are about as far off as the measured ones are large. Against films' etch rates it's 27 kJ/mol (30%) off for Si, Ge and their compounds, and 44 (54%) too low for metals' oxides. It orders only 24 of 35 clear pairs of films rightly, and wrongly makes nitride faster than silica in dilute HF, and Ge slower than Si in H₂O₂.", "In our oxidations by peroxides, ωB97M-V is on average 14 kJ/mol (about 12% of the barrier) above CCSD(T) at 100 highest saddles whose O–O is over 1.7 Å, by up to 49, but on average level with it at 292 shorter ones. So a barrier with a long O–O is probably too high, and its choice between two mechanisms with unlike O–O lengths is unreliable.", "The products' complex is the lowest oxidised form that was found, which may lie further steps beyond the last saddle."], "members": [{"member": "SiH₂(SiH₃)–SiH₃", "note": "Oxidation in several steps.", "ωB97M-V": 134.6, "PBE0-D3(BJ)": 119.3, "r²SCAN-D4": 95.1, "LC-ωPBE-D3(BJ)": 153.9, "CCSD(T)": 140.4, "ωB97M-V in C-PCM": 144.3}, {"member": "SiH₂(GeH₃)–GeH₃", "note": "Oxidation in several steps.", "ωB97M-V": 129.0, "PBE0-D3(BJ)": 115.1, "r²SCAN-D4": 90.6, "LC-ωPBE-D3(BJ)": 145.4, "CCSD(T)": 132.1, "ωB97M-V in C-PCM": 137.3}, {"member": "GeH₂(SiH₃)–SiH₃", "note": "Oxidation in several steps.", "ωB97M-V": 131.7, "PBE0-D3(BJ)": 115.7, "r²SCAN-D4": 87.9, "LC-ωPBE-D3(BJ)": 148.8, "CCSD(T)": 133.8, "ωB97M-V in C-PCM": 138.9}, {"member": "GeH₂(GeH₃)–GeH₃", "note": "Oxidation in one step. Its record lists a doubt.", "ωB97M-V": 177.0, "LC-ωPBE-D3(BJ)": 201.9, "ωB97M-V in C-PCM": 180.3}]}, {"quantity": "the path's highest free energy above the separate reactants at 25 °C, in kJ/mol", "methods_and_checks": ["Each cluster is a free molecule, whose name gives the bond that breaks after a dash, or as atoms 1 and 2 of its SMILES, and one step's rate isn't a film's etch rate. The functionals' values are def2-TZVPD single points by PySCF 2.15.1, in SMD water unless another continuum is named, on B3LYP-D4's structures, which a learned potential proposed, and with B3LYP-D4's vibrations. Any CCSD(T) is Psi4 1.11's DLPNO, with MP2's correction to the basis limit and ωB97M-V's solvation. The separate reactants are the cluster alone, and the etchant with its waters, each at 1 mol/L but for water, which is pure. Every method's barrier is along the path whose top is the lowest found by ωB97M-V, though it may start from a minimum beside that path, and every method's highest free energy is on that same path, which needn't be the lowest by the other methods. These calculations missed their check against measurements. ωB97M-V's barriers are 13 kJ/mol (17%) off on average for molecules in water, and order 49 of 53 clearly different pairs rightly, but its differences are about as far off as the measured ones are large. Against films' etch rates it's 27 kJ/mol (30%) off for Si, Ge and their compounds, and 44 (54%) too low for metals' oxides. It orders only 24 of 35 clear pairs of films rightly, and wrongly makes nitride faster than silica in dilute HF, and Ge slower than Si in H₂O₂.", "In our oxidations by peroxides, ωB97M-V is on average 14 kJ/mol (about 12% of the barrier) above CCSD(T) at 100 highest saddles whose O–O is over 1.7 Å, by up to 49, but on average level with it at 292 shorter ones. So a barrier with a long O–O is probably too high, and its choice between two mechanisms with unlike O–O lengths is unreliable.", "The products' complex is the lowest oxidised form that was found, which may lie further steps beyond the last saddle."], "members": [{"member": "SiH₂(SiH₃)–SiH₃", "ωB97M-V": 134.6, "PBE0-D3(BJ)": 119.3, "r²SCAN-D4": 95.1, "LC-ωPBE-D3(BJ)": 153.9, "CCSD(T)": 140.4, "ωB97M-V in C-PCM": 144.3}, {"member": "SiH₂(GeH₃)–GeH₃", "ωB97M-V": 129.0, "PBE0-D3(BJ)": 115.1, "r²SCAN-D4": 90.6, "LC-ωPBE-D3(BJ)": 145.4, "CCSD(T)": 132.1, "ωB97M-V in C-PCM": 137.3}, {"member": "GeH₂(SiH₃)–SiH₃", "ωB97M-V": 131.7, "PBE0-D3(BJ)": 115.7, "r²SCAN-D4": 87.9, "LC-ωPBE-D3(BJ)": 148.8, "CCSD(T)": 133.8, "ωB97M-V in C-PCM": 138.9}, {"member": "GeH₂(GeH₃)–GeH₃", "ωB97M-V": 177.0, "LC-ωPBE-D3(BJ)": 201.9, "ωB97M-V in C-PCM": 180.3}]}, {"quantity": "the free energy of the whole reaction with the neutral reagent, between separate molecules with no explicit water at 25 °C, in kJ/mol", "methods_and_checks": ["Each cluster is a free molecule, whose name gives the bond that breaks after a dash, or as atoms 1 and 2 of its SMILES, and one step's rate isn't a film's etch rate. The functionals' values are def2-TZVPD single points by PySCF 2.15.1, in SMD water unless another continuum is named, on B3LYP-D4's structures, which a learned potential proposed, and with B3LYP-D4's vibrations. Any CCSD(T) is Psi4 1.11's DLPNO, with MP2's correction to the basis limit and ωB97M-V's solvation. The separate reactants are the cluster alone, and the etchant with its waters, each at 1 mol/L but for water, which is pure.", "Against eight measured equilibria, ωB97M-V's net reactions are 28 kJ/mol (109%) too favourable for the four in which HF replaces a borate's OH, and 6 (47%) off on average for the rest."], "members": [{"member": "SiH₂(SiH₃)–SiH₃", "ωB97M-V": -490.0, "PBE0-D3(BJ)": -463.2, "r²SCAN-D4": -476.5, "LC-ωPBE-D3(BJ)": -479.0, "CCSD(T)": -498.5, "ωB97M-V in C-PCM": -492.0}, {"member": "SiH₂(GeH₃)–GeH₃", "ωB97M-V": -418.2, "PBE0-D3(BJ)": -396.6, "r²SCAN-D4": -407.6, "LC-ωPBE-D3(BJ)": -411.7, "CCSD(T)": -424.5, "ωB97M-V in C-PCM": -415.4}, {"member": "GeH₂(SiH₃)–SiH₃", "ωB97M-V": -418.4, "PBE0-D3(BJ)": -397.1, "r²SCAN-D4": -407.7, "LC-ωPBE-D3(BJ)": -411.7, "CCSD(T)": -424.4, "ωB97M-V in C-PCM": -416.4}, {"member": "GeH₂(GeH₃)–GeH₃", "ωB97M-V": -341.5, "PBE0-D3(BJ)": -325.2, "r²SCAN-D4": -334.5, "LC-ωPBE-D3(BJ)": -339.6, "CCSD(T)": -347.4, "ωB97M-V in C-PCM": -335.0}], "agreement": {"margin": 4.0, "all methods": {"on_each_member's_sign": {"agree": 4, "disagree": 0}, "on_each_pair's_order": {"agree": 5, "disagree": 0, "too_close_to_tell": 1}}, "PBE0-D3(BJ) against ωB97M-V": {"on_each_member's_sign": {"agree": 4, "disagree": 0}, "on_each_pair's_order": {"agree": 5, "disagree": 0, "too_close_to_tell": 1}, "mean_difference": 21.5, "mean_absolute_difference_as_percent_of_the_mean_size": 5.2, "mean_absolute_difference_in_changes_between_members_as_percent_of_their_mean_size": 7.1}, "r²SCAN-D4 against ωB97M-V": {"on_each_member's_sign": {"agree": 4, "disagree": 0}, "on_each_pair's_order": {"agree": 5, "disagree": 0, "too_close_to_tell": 1}, "mean_difference": 10.4, "mean_absolute_difference_as_percent_of_the_mean_size": 2.5, "mean_absolute_difference_in_changes_between_members_as_percent_of_their_mean_size": 4.4}, "LC-ωPBE-D3(BJ) against ωB97M-V": {"on_each_member's_sign": {"agree": 4, "disagree": 0}, "on_each_pair's_order": {"agree": 5, "disagree": 0, "too_close_to_tell": 1}, "mean_difference": 6.52, "mean_absolute_difference_as_percent_of_the_mean_size": 1.6, "mean_absolute_difference_in_changes_between_members_as_percent_of_their_mean_size": 6.2}, "CCSD(T) against ωB97M-V": {"on_each_member's_sign": {"agree": 4, "disagree": 0}, "on_each_pair's_order": {"agree": 5, "disagree": 0, "too_close_to_tell": 1}, "mean_difference": -6.67, "mean_absolute_difference_as_percent_of_the_mean_size": 1.6, "mean_absolute_difference_in_changes_between_members_as_percent_of_their_mean_size": 1.8}, "ωB97M-V in C-PCM against ωB97M-V": {"on_each_member's_sign": {"agree": 4, "disagree": 0}, "on_each_pair's_order": {"agree": 5, "disagree": 0, "too_close_to_tell": 1}, "mean_difference": 2.33, "mean_absolute_difference_as_percent_of_the_mean_size": 0.8, "mean_absolute_difference_in_changes_between_members_as_percent_of_their_mean_size": 5.9}}}]}